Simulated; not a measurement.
{"formula": "KSb2Se4", "space_group": "P-1", "property": "surface energy and band edges", "of": {"face": "(1 0 -1)", "termination": "K, with Se at 0.18 Å beneath it as cut"}, "method": {"name": "r²SCAN+rVV10 on a slab, with HSE06 for the band edges that are marked so", "program": "dft", "known_error": "In our tests on ten faces, ionisation energies were on average 0.4 eV off in HSE06 and 0.8 in r²SCAN, and up to 1.1 and 1.7 too low (MgO), and seven faces' affinities 0.3 and 0.4 eV off on average, and up to 0.9 and 1.2; the surface energy is untested."}, "notes": ["The slab is bare and stoichiometric. A learned potential (PET-OMat) chose its cut and starting positions, from which r²SCAN+rVV10 relaxed it, with its middle held. A reconstruction may have been missed.", "The values leave out spin–orbit coupling.", "The remaining notes are on the crystal's structure and ground state.", "The gap in r²SCAN+rVV10 is typically 20 to 30% too narrow, by our tests."], "structure": {"cell": {"a": 6.476, "b": 7.001, "c": 9.464, "alpha": 81.12, "beta": 84.72, "gamma": 74.46}, "sites": [["K", "2i", 0.1849, 0.1874, 0.0637], ["Sb", "2i", 0.1579, 0.1855, 0.5484], ["Sb", "2i", 0.4398, 0.6002, 0.6686], ["Se", "2i", 0.0852, 0.4913, 0.7211], ["Se", "2i", 0.2207, 0.8558, 0.3777], ["Se", "2i", 0.3182, 0.9348, 0.7786], ["Se", "2i", 0.392, 0.5988, 0.086]], "relaxed_in": "r²SCAN+rVV10", "starting_structure": "a calculated one from the Materials Project", "slab": {"atoms": 56, "thickness_A": 20.2, "surface_cell": {"a": 7.0, "b": 11.95, "gamma": 74.5}}}, "values": {"surface_energy_J_per_m2": 0.24, "ionisation_energy_eV": 4.22, "electron_affinity_eV": 2.99, "ionisation_energy_hse06_eV": 4.42, "electron_affinity_hse06_eV": 2.81, "gap_at_face_eV": 1.24, "tensile_surface_stress_averaged_over_directions_N_per_m": 0.2, "outer_atoms_move_out_from_slab_middle_A": {"K": -0.28}}, "ground_state": {"method": "r²SCAN+rVV10", "program": "dft", "energy_above_hull_meV_per_atom": 0, "magnetic_order": "none"}, "notes_on_the_results": {"notes": ["The cut breaks 9.9 K–Se (3.30 to 3.94 Å) bonds per nm², besides 2.5 Sb–Se (3.42 Å) contacts, for the two new faces together."]}, "run_times": {"this_property": ["The learned potential PET-OMat, first guess at the structure, which DFT may not use (14 atoms): 13 s on 4 vCPUs (Intel Xeon).", "The learned potential PET-OMat, screening and relaxations of candidate slabs, 3 runs (at most 128 atoms): from 59 s (1 face) to 10 min (18 faces) on 16 vCPUs (AMD EPYC), summing to 12 min.", "r²SCAN+rVV10 relaxation in a fixed cell (42 atoms, 6 k-points, cell with vacuum, 8 steps): 5 s on one H100 GPU.", "r²SCAN+rVV10 relaxation in a fixed cell (28 atoms, 9 k-points, cell with vacuum, 8 steps): 27 s on 16 vCPUs (AMD EPYC).", "r²SCAN+rVV10 relaxation in a fixed cell (28 atoms, 6 k-points, cell with vacuum, 8 steps): 63 s on 4 vCPUs (Intel Xeon 6975P-C).", "r²SCAN+rVV10 single point, 4 runs: from 8 s (28 atoms, 12 k-points, cell with vacuum) to 18 s (42 atoms, 6 k-points, cell with vacuum) on 16 vCPUs, summing to 51 s.", "r²SCAN+rVV10 single point, 2 runs (14 atoms): 16 s (36 k-points) and 23 s (30 k-points) on 4 vCPUs (Intel Xeon).", "r²SCAN+rVV10 relaxation in a fixed cell, 3 runs (cell with vacuum): from 50 s (42 atoms, 9 k-points, 4 steps) to 82 s (56 atoms, 6 k-points, 8 steps) on 16 vCPUs (Intel Xeon), summing to 3.3 min.", "r²SCAN+rVV10 single point, 5 runs (cell with vacuum): from 14 s (28 atoms, 4 k-points) to 49 s (56 atoms, 6 k-points) on 16 vCPUs (Intel Xeon), summing to 2.3 min.", "r²SCAN+rVV10 single point (28 atoms, 4 k-points, cell with vacuum): 41 s on 4 vCPUs (Intel Xeon).", "r²SCAN+rVV10 single point with band energies, 4 runs: from 7 s (14 atoms, 48 k-points, bands at 1 k-point) to 2.2 min (56 atoms, 6 k-points, bands at 17 k-points, cell with vacuum) on 16 vCPUs (Intel Xeon), summing to 4.3 min.", "r²SCAN+rVV10 single point with band energies (14 atoms, 18 k-points, bands at 1 k-point): 17 s on 4 vCPUs (Intel Xeon).", "HSE06 single point with band energies (14 atoms, 48 k-points, bands at 6 k-points): 71 s on 32 vCPUs (Intel Xeon).", "HSE06 single point, 3 runs (4 k-points, cell with vacuum): from 52 s (28 atoms) to 2.7 min (42 atoms) on 16 vCPUs (Intel Xeon), summing to 4.6 min.", "Together these used 8.4 vCPU-hours and 5 s of an H100.", "These runs were for 3 cuts of its faces together."]}}